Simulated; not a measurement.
{"formula": "YZn3P3", "space_group": "P6_3/mmc", "property": "vacancy", "of": {"defect": "P vacancy", "site": ["P", "2d", "1/3", "2/3", 0.75], "charge": 0}, "method": {"name": "r²SCAN supercell, relaxed in a fixed cell", "program": "dft", "known_error": "In 25 pure metals the vacancy's energy was 0.3 eV from the measured one on average and up to 1.1 eV off, and five vacancies other than O's in compounds with a gap were 0.2 to 1.1 eV too low; no alloy or metallic compound was checked, and of magnetic compounds only two oxides, whose O vacancies were 0.3 and 0.9 eV too high."}, "notes": ["It is in a supercell of 98 atoms that repeats every 10.5 Å.", "In the compound the chemical potential of P is at most its element's, and wherever it is lower, the vacancy costs less by as much.", "Only the neutral defect was calculated, though in a crystal with a gap a charged one may cost less.", "An element's sites are numbered in the order in which the structure lists them."], "caution": "The crystal's structure or ground state is in some doubt; see the notes after the results.", "values": {"formation_energy_with_its_atom_put_in_its_element_eV": 2.51, "the_same_with_no_atom_moved_eV": 3.22, "element_as": "black P (space group Cmce; measured enthalpies usually start from red P or else from white P, which lies higher)", "change_of_net_moment_muB": 1.0}, "structure": {"cell": {"a": 3.972, "c": 19.798}, "sites": [["Y", "2a", 0, 0, 0], ["Zn", "2c", "1/3", "2/3", 0.25], ["Zn", "4f", "1/3", "2/3", 0.629], ["P", "2d", "1/3", "2/3", 0.75], ["P", "4f", "1/3", "2/3", 0.0848]], "relaxed_in": "r²SCAN", "starting_structure": "a calculated one from the Materials Project"}, "ground_state": {"method": "r²SCAN", "program": "dft", "energy_above_hull_meV_per_atom": 0, "magnetic_order": "none"}, "notes_on_the_results": {"notes": ["Of the sites that DFT relaxed, the cheapest is P1.", "Relaxing moves the nearest atoms: 5 Zn by between 0.68 Å inwards and 0.48 Å outwards. The distances that shorten by 0.4 Å or more, to under 3.6 Å, are 4 Zn–Zn from 3.32 to 2.74 Å, 1 P–Zn from 3.27 to 2.59 Å, 1 Zn–Zn from 3.97 to 2.85 Å and 2 Zn–Zn from 3.32 to 2.87 Å.", "The crystal's gap in r²SCAN is 0.44 eV, and the vacancy leaves no level deep in it, and no free electrons or holes. Its filled levels lie in the valence band or near it, so any electrons that it frees lie that low, which doesn't rule out a deep donor.", "A learned potential (PET-OMat) gave DFT its first guess, and found no other low minimum by pushing the atoms around this vacancy. DFT also started from the undistorted crystal, and that gave the form that counts. Also relaxed: P1 from its first guess, 0.04 eV higher (its largest move is Zn's 0.46 Å and its shortest new contact is Zn–Zn at 2.88 Å). A further site was relaxed only with that potential, which puts P2 higher, though it can misrank them.", "The remaining notes are on the crystal's structure and ground state.", "In r²SCAN, a gap as narrow as this crystal's is often half the real one, or less."]}, "run_times": {"this_property": ["The learned potential PET-OMat, relaxations of a supercell with a vacancy (97 atoms, 2 defect positions): 46 s on 16 vCPUs (Intel Xeon).", "r²SCAN relaxation in a fixed cell, 5 runs (12 k-points): from 1.9 min (97 atoms, 4 steps) to 5.9 min (97 atoms, spin-polarised, 7 steps) on 16 vCPUs (Intel Xeon), summing to 19 min.", "r²SCAN single point, 12 runs: from 9 s (14 atoms, 168 k-points) to 9.0 min (97 atoms, 12 k-points, spin-polarised) on 16 vCPUs, summing to 50 min.", "r²SCAN single point (14 atoms, 84 k-points): 27 s on 4 vCPUs (Intel Xeon).", "Together these used 19 vCPU-hours.", "Its runs, timed or not, include those on the perfect crystal, but not any shared ones behind its element's energy."]}}